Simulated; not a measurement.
{"material": "amorphous PrYO₃ on Ge", "family": "amorphous insulators on silicon, germanium and other cubic channels", "design": {"channel": "Ge", "host": "Y", "guest": "Pr", "share": 0.5, "nitrogen": 0}, "what": "one periodic stack of amorphous PrYO₃ and Ge(001), with two interfaces", "formula": "Pr23Y23Ge88O85", "method": "A stack is periodic, with two abrupt interfaces on Ge(001), and has no native oxide, interlayer, hydrogen or fixed charge. The insulator has just enough extra anions to take the electrons of the faces' cut bonds. The insulator was melted and quenched between the faces by the learned potential PET-MAD, with every mass set to 25 u, under restraints that keep the channel whole, its back bonds free of anions, the anions apart and the film unpolarised. Then r²SCAN relaxed it for up to about eight steps at one k-point, with the channel's inner planes held, and lined up the two sides by the potentials at their atoms. The insulator's edges are medians over 6 cells of the glass alone, which PET-MAD quenched and r²SCAN relaxed. They are from PBE0 with 1/ε∞ of exact exchange, in one snapshot of PET-MAD's zero-point and 300 K vibrations. The channel's edges are HSE06's at r²SCAN's lattice, with the valence edge raised as spin–orbit coupling raises r²SCAN's. The code is our DFT code, but for the channel's lattice and spin–orbit shift and the glass's ε∞, which are VASP's.", "check_against_measurements": {"summary": "This method failed its check, against internal photoemission from one group on 12 channels and photoemission from seven groups on silicon. Between channels, a change in the insulator's conduction edge over the channel's valence edge was 0.68 eV off (root mean square), where 0.5 was allowed and predicting no change gives 0.70. A change of insulator was 0.69 eV off for electrons, against 0.64, and 0.87 for holes, against 0.92. Without silica, both were about twice as far off as predicting no change. Against internal photoemission, the conduction edges of insulators other than silica lay 0.5 eV too low on silicon, on average, and 0.5 eV too high on germanium. Barriers for holes were 0.7 eV too high on average, and Al₂O₃'s and HfO₂'s on silicon 0.9 to 2.3 eV too high. Nine of the alloy channels weren't compared, SiGe among them. The channel's gap, which the barrier for electrons subtracts, is unchecked, as are the density, the permittivity and the bonds.", "properties": {}}, "known_limit": "Where our DFT code holds a lanthanide's 4f shell in the core, it uses pslibrary's PAW files with an added f projector. That projector was set by agreement with VASP, so a repeat in VASP isn't wholly independent.", "caveats": ["The potential feels no long-range field, and it sets where the ions near the interface end up, and so the interface's dipole. Melting eight pairs again in r²SCAN moved their mean barriers by up to 0.7 eV, and the standard errors leave that out.", "A stack has a gap if r²SCAN gives it over 0.3 eV at its one k-point. The others are averaged in, and the mean is unsound if they are the majority.", "The learned potential treated Pr as La. DFT has Pr with its 4f shell in the core, so the edges leave out any 4f levels.", "By our own rule, a cell is partly crystallised if its cations' strongest Bragg peak is over half a perfect crystal's. Glassy ones have 0.15 to 0.4 of it, and some lie between.", "The hybrid's gaps of these glasses can miss those of real films by about 2 eV either way. Silica's is 9.9 eV against a measured 8.9 (Afanas'ev and Stesmans, 2000)."], "this_stack": {"electron_barrier_ev": 2.319, "hole_barrier_ev": 2.443, "r2scan_gap_at_one_k_point_ev": 0.829}, "mean_of_all_stacks": {"electron_barrier_ev": 2.658, "hole_barrier_ev": 2.106, "percent_with_a_gap": 90.0}, "partly_crystallised": false, "strongest_bragg_peak_of_the_cations": 0.361, "mean_atom_of_the_channel_faces": {"bonds_to_insulator_anions": 2.062, "bonds_to_insulator_cations": 0.0, "bonds_along_the_face": 0.0, "share_with_under_four_bonds": 0.0}, "largest_force_left_ev_angstrom": 0.243, "quench_ps": 13.8, "structure_from_learned_potential": {"lattice_angstrom": [[11.361, 0.0, 0.0], [0.0, 11.361, 0.0], [0.0, 0.0, 33.537]], "sites_fractional": [["Ge", 0.9815, 0.002, 0.434], ["Ge", 0.2724, 0.2634, 0.4201], ["Ge", 0.9963, 0.4765, 0.4251], ["Ge", 0.2817, 0.755, 0.4289], ["Ge", 0.5042, 0.9713, 0.4265], ["Ge", 0.7607, 0.2832, 0.4219], ["Ge", 0.4871, 0.4965, 0.4133], ["Ge", 0.7759, 0.7805, 0.4318], ["Ge", 0.1257, 0.3687, 0.3786], ["Ge", 0.3877, 0.1153, 0.3846], ["Ge", 0.1278, 0.881, 0.3917], ["Ge", 0.3692, 0.6333, 0.3756], ["Ge", 0.631, 0.3845, 0.3762], ["Ge", 0.8716, 0.126, 0.3848], ["Ge", 0.6403, 0.8715, 0.3815], ["Ge", 0.8817, 0.631, 0.3884], ["Ge", 0.9963, 0.2451, 0.3394], ["Ge", 0.2502, 0.9983, 0.3426], ["Ge", 0.0064, 0.7541, 0.3438], ["Ge", 0.2468, 0.4993, 0.3373], ["Ge", 0.5025, 0.2478, 0.3395], ["Ge", 0.7527, 0.0037, 0.3395], ["Ge", 0.5063, 0.7548, 0.3383], ["Ge", 0.7604, 0.5132, 0.3393], ["Ge", 0.125, 0.125, 0.2964], ["Ge", 0.375, 0.375, 0.2964], ["Ge", 0.125, 0.625, 0.2964], ["Ge", 0.375, 0.875, 0.2964], ["Ge", 0.625, 0.125, 0.2964], ["Ge", 0.875, 0.375, 0.2964], ["Ge", 0.625, 0.625, 0.2964], ["Ge", 0.875, 0.875, 0.2964], ["Ge", 0.0, 0.0, 0.2541], ["Ge", 0.25, 0.25, 0.2541], ["Ge", 0.0, 0.5, 0.2541], ["Ge", 0.25, 0.75, 0.2541], ["Ge", 0.5, 0.0, 0.2541], ["Ge", 0.75, 0.25, 0.2541], ["Ge", 0.5, 0.5, 0.2541], ["Ge", 0.75, 0.75, 0.2541], ["Ge", 0.125, 0.375, 0.2117], ["Ge", 0.375, 0.125, 0.2117], ["Ge", 0.125, 0.875, 0.2117], ["Ge", 0.375, 0.625, 0.2117], ["Ge", 0.625, 0.375, 0.2117], ["Ge", 0.875, 0.125, 0.2117], ["Ge", 0.625, 0.875, 0.2117], ["Ge", 0.875, 0.625, 0.2117], ["Ge", 0.0, 0.25, 0.1694], ["Ge", 0.25, 0.0, 0.1694], ["Ge", 0.0, 0.75, 0.1694], ["Ge", 0.25, 0.5, 0.1694], ["Ge", 0.5, 0.25, 0.1694], ["Ge", 0.75, 0.0, 0.1694], ["Ge", 0.5, 0.75, 0.1694], ["Ge", 0.75, 0.5, 0.1694], ["Ge", 0.125, 0.125, 0.127], ["Ge", 0.375, 0.375, 0.127], ["Ge", 0.125, 0.625, 0.127], ["Ge", 0.375, 0.875, 0.127], ["Ge", 0.625, 0.125, 0.127], ["Ge", 0.875, 0.375, 0.127], ["Ge", 0.625, 0.625, 0.127], ["Ge", 0.875, 0.875, 0.127], ["Ge", 0.0068, 0.9915, 0.0847], ["Ge", 0.248, 0.2541, 0.0811], ["Ge", 0.9963, 0.5022, 0.0838], ["Ge", 0.2494, 0.7535, 0.0834], ["Ge", 0.4965, 0.0023, 0.0833], ["Ge", 0.7546, 0.2496, 0.0844], ["Ge", 0.4986, 0.5001, 0.0843], ["Ge", 0.7555, 0.7517, 0.083], ["Ge", 0.1174, 0.3838, 0.0383], ["Ge", 0.3771, 0.1285, 0.0376], ["Ge", 0.1516, 0.8989, 0.0396], ["Ge", 0.3762, 0.6264, 0.0408], ["Ge", 0.6336, 0.3834, 0.044], ["Ge", 0.8818, 0.1189, 0.044], ["Ge", 0.631, 0.8842, 0.0423], ["Ge", 0.8876, 0.6341, 0.0389], ["Ge", 0.0076, 0.2313, 0.9983], ["Ge", 0.2642, 0.0547, 0.9786], ["Ge", 0.0351, 0.7553, 0.9997], ["Ge", 0.2253, 0.532, 0.9972], ["Ge", 0.5326, 0.2434, 0.0005], ["Ge", 0.7432, 0.0212, 0.9979], ["Ge", 0.5296, 0.7375, 0.0024], ["Ge", 0.7403, 0.5236, 0.9999], ["O", 0.1962, 0.5117, 0.7785], ["Y", 0.5148, 0.7527, 0.494], ["Pr", 0.5128, 0.1203, 0.6636], ["O", 0.3281, 0.1787, 0.6393], ["Pr", 0.7685, 0.6425, 0.7427], ["Pr", 0.6703, 0.9689, 0.7522], ["O", 0.6236, 0.1598, 0.7744], ["O", 0.0004, 0.3491, 0.6203], ["O", 0.5492, 0.3187, 0.6339], ["Pr", 0.0017, 0.0145, 0.9263], ["Y", 0.4232, 0.1819, 0.7821], ["O", 0.6636, 0.9626, 0.6822], ["O", 0.651, 0.1448, 0.9809], ["O", 0.5604, 0.977, 0.475], ["O", 0.9295, 0.8037, 0.7421], ["O", 0.6828, 0.5216, 0.7964], ["O", 0.0838, 0.1379, 0.6902], ["O", 0.7013, 0.7361, 0.4744], ["O", 0.3635, 0.1198, 0.9432], ["Y", 0.3228, 0.7853, 0.9288], ["Pr", 0.3815, 0.314, 0.5878], ["O", 0.7418, 0.5011, 0.6252], ["Y", 0.1636, 0.1459, 0.5208], ["Pr", 0.5754, 0.1052, 0.5313], ["O", 0.4108, 0.4402, 0.7007], ["O", 0.9537, 0.9432, 0.648], ["O", 0.594, 0.0684, 0.6008], ["O", 0.1756, 0.2445, 0.8992], ["Y", 0.5587, 0.7891, 0.6545], ["O", 0.6406, 0.9006, 0.874], ["Y", 0.0244, 0.9665, 0.7159], ["O", 0.7236, 0.4408, 0.7086], ["O", 0.9623, 0.137, 0.8719], ["O", 0.0166, 0.523, 0.8865], ["Pr", 0.5485, 0.7761, 0.8273], ["O", 0.2265, 0.7793, 0.5995], ["Y", 0.3288, 0.8942, 0.7222], ["O", 0.7768, 0.458, 0.955], ["O", 0.076, 0.5095, 0.4682], ["O", 0.3645, 0.1045, 0.8385], ["Pr", 0.3168, 0.9695, 0.5939], ["O", 0.2326, 0.2652, 0.4704], ["O", 0.2503, 0.473, 0.612], ["Y", 0.8793, 0.2687, 0.5068], ["Pr", 0.9403, 0.4852, 0.666], ["O", 0.478, 0.8929, 0.7716], ["O", 0.3737, 0.4026, 0.8705], ["Pr", 0.1017, 0.6845, 0.7434], ["O", 0.638, 0.186, 0.8812], ["O", 0.132, 0.0581, 0.5802], ["O", 0.6227, 0.6717, 0.6991], ["O", 0.8879, 0.3673, 0.4423], ["O", 0.7036, 0.7993, 0.6113], ["O", 0.8801, 0.8887, 0.4491], ["O", 0.7927, 0.9725, 0.9508], ["Y", 0.7181, 0.285, 0.9315], ["Y", 0.264, 0.4808, 0.4771], ["O", 0.3927, 0.8627, 0.8751], ["Pr", 0.2068, 0.5126, 0.8476], ["O", 0.4162, 0.9201, 0.6606], ["O", 0.0789, 0.3447, 0.8324], ["O", 0.1487, 0.66, 0.9749], ["O", 0.3912, 0.1045, 0.7222], ["Pr", 0.7285, 0.2978, 0.5971], ["Pr", 0.8237, 0.5364, 0.8495], ["O", 0.7238, 0.7953, 0.7907], ["O", 0.4568, 0.6259, 0.6355], ["O", 0.8325, 0.1593, 0.6316], ["Pr", 0.7943, 0.1732, 0.8324], ["Y", 0.6221, 0.4433, 0.5078], ["O", 0.4327, 0.8319, 0.5476], ["O", 0.4135, 0.6106, 0.818], ["O", 0.074, 0.7098, 0.8174], ["Pr", 0.0816, 0.4641, 0.5712], ["O", 0.5695, 0.6076, 0.5397], ["Y", 0.5254, 0.4771, 0.8427], ["O", 0.514, 0.5446, 0.4624], ["Pr", 0.7664, 0.6354, 0.577], ["Pr", 0.2323, 0.8405, 0.83], ["O", 0.0505, 0.287, 0.537], ["Pr", 0.164, 0.1593, 0.8369], ["Y", 0.0223, 0.1463, 0.6275], ["O", 0.217, 0.9313, 0.9498], ["O", 0.15, 0.4017, 0.6987], ["Y", 0.3763, 0.5258, 0.7586], ["O", 0.8585, 0.0258, 0.7828], ["O", 0.0183, 0.0871, 0.4763], ["O", 0.6946, 0.2724, 0.4696], ["O", 0.4111, 0.8445, 0.4385], ["O", 0.3524, 0.1357, 0.5472], ["O", 0.9506, 0.5373, 0.7384], ["O", 0.648, 0.6459, 0.9826], ["Pr", 0.0483, 0.3667, 0.7634], ["O", 0.119, 0.1284, 0.9781], ["O", 0.7713, 0.1639, 0.5435], ["Y", 0.0028, 0.3299, 0.8968], ["O", 0.7968, 0.4285, 0.5369], ["O", 0.2899, 0.4678, 0.5375], ["O", 0.4868, 0.3714, 0.7867], ["O", 0.9247, 0.2379, 0.9524], ["O", 0.6379, 0.6162, 0.8735], ["O", 0.0876, 0.6285, 0.6727], ["Y", 0.7676, 0.9792, 0.6279], ["Y", 0.3392, 0.3122, 0.9247], ["O", 0.1695, 0.9212, 0.7683], ["O", 0.8141, 0.3535, 0.8783], ["Y", 0.5796, 0.4905, 0.6671], ["O", 0.2289, 0.2342, 0.7704], ["O", 0.2241, 0.6904, 0.8852], ["O", 0.3129, 0.6847, 0.7252], ["O", 0.8625, 0.7336, 0.8737], ["O", 0.5245, 0.3163, 0.9533], ["O", 0.4985, 0.8022, 0.955], ["O", 0.1553, 0.861, 0.6896], ["O", 0.0759, 0.9054, 0.871], ["Y", 0.246, 0.2332, 0.6998], ["Pr", 0.9158, 0.8547, 0.8139], ["O", 0.2994, 0.6765, 0.4744], ["Y", 0.2688, 0.5444, 0.6703], ["Y", 0.0378, 0.7095, 0.8992], ["Pr", 0.7129, 0.7757, 0.9198], ["O", 0.9634, 0.6241, 0.6009], ["O", 0.3731, 0.3898, 0.4273], ["Y", 0.0683, 0.7814, 0.6342], ["Y", 0.6774, 0.3528, 0.762], ["Pr", 0.4961, 0.045, 0.8906], ["O", 0.9714, 0.8017, 0.9535], ["Pr", 0.3686, 0.6481, 0.5736], ["O", 0.2733, 0.4643, 0.9541], ["O", 0.5529, 0.3123, 0.5467], ["O", 0.8455, 0.3214, 0.7899]]}, "structure_after_r2scan": {"lattice_angstrom": [[11.361, 0.0, 0.0], [0.0, 11.361, 0.0], [0.0, 0.0, 33.537]], "sites_fractional": [["Ge", 0.9722, 0.9896, 0.4325], ["Ge", 0.2646, 0.262, 0.4219], ["Ge", 0.9796, 0.4715, 0.4255], ["Ge", 0.2807, 0.7498, 0.4254], ["Ge", 0.4897, 0.9705, 0.4255], ["Ge", 0.752, 0.2767, 0.4217], ["Ge", 0.4775, 0.4882, 0.4153], ["Ge", 0.7592, 0.7776, 0.4301], ["Ge", 0.1206, 0.3695, 0.3804], ["Ge", 0.3768, 0.1142, 0.3845], ["Ge", 0.1222, 0.8757, 0.3909], ["Ge", 0.3714, 0.6281, 0.3747], ["Ge", 0.622, 0.3798, 0.3771], ["Ge", 0.867, 0.1222, 0.385], ["Ge", 0.6304, 0.8751, 0.381], ["Ge", 0.8694, 0.6261, 0.3884], ["Ge", 0.9942, 0.2439, 0.3396], ["Ge", 0.2449, 0.995, 0.3417], ["Ge", 0.0006, 0.7487, 0.3435], ["Ge", 0.2443, 0.4959, 0.3373], ["Ge", 0.4973, 0.2439, 0.3393], ["Ge", 0.7498, 0.0017, 0.3386], ["Ge", 0.5049, 0.753, 0.3374], ["Ge", 0.7533, 0.5069, 0.3391], ["Ge", 0.125, 0.125, 0.2964], ["Ge", 0.375, 0.375, 0.2964], ["Ge", 0.125, 0.625, 0.2964], ["Ge", 0.375, 0.875, 0.2964], ["Ge", 0.625, 0.125, 0.2964], ["Ge", 0.875, 0.375, 0.2964], ["Ge", 0.625, 0.625, 0.2964], ["Ge", 0.875, 0.875, 0.2964], ["Ge", 0.0, 0.0, 0.2541], ["Ge", 0.25, 0.25, 0.2541], ["Ge", 0.0, 0.5, 0.2541], ["Ge", 0.25, 0.75, 0.2541], ["Ge", 0.5, 0.0, 0.2541], ["Ge", 0.75, 0.25, 0.2541], ["Ge", 0.5, 0.5, 0.2541], ["Ge", 0.75, 0.75, 0.2541], ["Ge", 0.125, 0.375, 0.2117], ["Ge", 0.375, 0.125, 0.2117], ["Ge", 0.125, 0.875, 0.2117], ["Ge", 0.375, 0.625, 0.2117], ["Ge", 0.625, 0.375, 0.2117], ["Ge", 0.875, 0.125, 0.2117], ["Ge", 0.625, 0.875, 0.2117], ["Ge", 0.875, 0.625, 0.2117], ["Ge", 0.0, 0.25, 0.1694], ["Ge", 0.25, 0.0, 0.1694], ["Ge", 0.0, 0.75, 0.1694], ["Ge", 0.25, 0.5, 0.1694], ["Ge", 0.5, 0.25, 0.1694], ["Ge", 0.75, 0.0, 0.1694], ["Ge", 0.5, 0.75, 0.1694], ["Ge", 0.75, 0.5, 0.1694], ["Ge", 0.125, 0.125, 0.127], ["Ge", 0.375, 0.375, 0.127], ["Ge", 0.125, 0.625, 0.127], ["Ge", 0.375, 0.875, 0.127], ["Ge", 0.625, 0.125, 0.127], ["Ge", 0.875, 0.375, 0.127], ["Ge", 0.625, 0.625, 0.127], ["Ge", 0.875, 0.875, 0.127], ["Ge", 0.0063, 0.9925, 0.0847], ["Ge", 0.2483, 0.2527, 0.0821], ["Ge", 0.9947, 0.502, 0.0837], ["Ge", 0.2501, 0.7521, 0.0832], ["Ge", 0.4972, 0.0019, 0.084], ["Ge", 0.7509, 0.2533, 0.0846], ["Ge", 0.4998, 0.4992, 0.0843], ["Ge", 0.7563, 0.7495, 0.0827], ["Ge", 0.1151, 0.3791, 0.0395], ["Ge", 0.3745, 0.1248, 0.0385], ["Ge", 0.1464, 0.893, 0.039], ["Ge", 0.3763, 0.6234, 0.0406], ["Ge", 0.6323, 0.3848, 0.0415], ["Ge", 0.8784, 0.121, 0.0455], ["Ge", 0.6295, 0.8818, 0.0428], ["Ge", 0.8837, 0.6284, 0.0364], ["Ge", 0.0051, 0.2259, 0.9991], ["Ge", 0.2565, 0.0393, 0.9818], ["Ge", 0.0339, 0.7502, 0.9984], ["Ge", 0.2243, 0.5239, 0.9987], ["Ge", 0.5253, 0.2408, 0.0015], ["Ge", 0.7421, 0.022, 0.9999], ["Ge", 0.5269, 0.7376, 0.0022], ["Ge", 0.7357, 0.521, 0.9935], ["O", 0.1882, 0.4982, 0.7731], ["Y", 0.4961, 0.7197, 0.4944], ["Pr", 0.4876, 0.0836, 0.6661], ["O", 0.3048, 0.1395, 0.6403], ["Pr", 0.742, 0.6127, 0.7488], ["Pr", 0.631, 0.944, 0.7588], ["O", 0.5926, 0.1397, 0.7773], ["O", 0.9441, 0.3092, 0.6197], ["O", 0.5283, 0.2783, 0.6388], ["Pr", 0.0096, 0.0128, 0.9259], ["Y", 0.395, 0.1782, 0.7807], ["O", 0.6268, 0.9237, 0.6896], ["O", 0.6468, 0.1428, 0.9834], ["O", 0.54, 0.0093, 0.4719], ["O", 0.8985, 0.7744, 0.744], ["O", 0.6839, 0.4902, 0.8048], ["O", 0.0562, 0.0977, 0.6872], ["O", 0.6751, 0.7455, 0.4718], ["O", 0.356, 0.1063, 0.9463], ["Y", 0.3105, 0.771, 0.9293], ["Pr", 0.3615, 0.2797, 0.5932], ["O", 0.7126, 0.4652, 0.6313], ["Y", 0.1453, 0.1249, 0.5219], ["Pr", 0.55, 0.0846, 0.5354], ["O", 0.3744, 0.404, 0.7033], ["O", 0.9195, 0.9042, 0.6481], ["O", 0.5572, 0.0177, 0.6026], ["O", 0.1532, 0.2059, 0.9022], ["Y", 0.5143, 0.7438, 0.6661], ["O", 0.6217, 0.9053, 0.8749], ["Y", 0.9876, 0.9342, 0.714], ["O", 0.7035, 0.4141, 0.7128], ["O", 0.9434, 0.1207, 0.8712], ["O", 0.9984, 0.5128, 0.8871], ["Pr", 0.5258, 0.7579, 0.8337], ["O", 0.2046, 0.7525, 0.6016], ["Y", 0.2935, 0.8747, 0.7231], ["O", 0.7549, 0.4625, 0.9456], ["O", 0.0467, 0.5088, 0.4704], ["O", 0.339, 0.0932, 0.8364], ["Pr", 0.2968, 0.9442, 0.5956], ["O", 0.2173, 0.2566, 0.4718], ["O", 0.2176, 0.4179, 0.6157], ["Y", 0.8569, 0.2499, 0.5088], ["Pr", 0.9122, 0.4528, 0.6693], ["O", 0.4356, 0.861, 0.7773], ["O", 0.3448, 0.3869, 0.8706], ["Pr", 0.079, 0.6629, 0.7428], ["O", 0.6102, 0.1834, 0.8817], ["O", 0.1074, 0.0355, 0.5805], ["O", 0.5613, 0.62, 0.7138], ["O", 0.88, 0.3557, 0.4419], ["O", 0.6635, 0.7494, 0.6244], ["O", 0.871, 0.8771, 0.447], ["O", 0.794, 0.9718, 0.9532], ["Y", 0.699, 0.2722, 0.9306], ["Y", 0.2293, 0.4703, 0.4794], ["O", 0.3768, 0.8512, 0.8761], ["Pr", 0.1887, 0.5069, 0.8428], ["O", 0.3836, 0.8882, 0.6624], ["O", 0.0739, 0.3313, 0.8344], ["O", 0.151, 0.6542, 0.9769], ["O", 0.365, 0.0794, 0.724], ["Pr", 0.7138, 0.2689, 0.6013], ["Pr", 0.7846, 0.5271, 0.8662], ["O", 0.6958, 0.7682, 0.7943], ["O", 0.4312, 0.5823, 0.6387], ["O", 0.7908, 0.1136, 0.6369], ["Pr", 0.7723, 0.1465, 0.8351], ["Y", 0.6036, 0.4164, 0.5107], ["O", 0.4096, 0.8043, 0.5466], ["O", 0.3922, 0.5956, 0.8185], ["O", 0.0632, 0.688, 0.8195], ["Pr", 0.0522, 0.4352, 0.5748], ["O", 0.5525, 0.5831, 0.5419], ["Y", 0.4989, 0.4577, 0.8437], ["O", 0.5227, 0.5334, 0.4628], ["Pr", 0.7341, 0.6003, 0.5841], ["Pr", 0.2208, 0.8258, 0.8284], ["O", 0.0323, 0.2684, 0.5359], ["Pr", 0.1371, 0.1358, 0.8355], ["Y", 0.9824, 0.1087, 0.6271], ["O", 0.2082, 0.9222, 0.9497], ["O", 0.1034, 0.361, 0.6971], ["Y", 0.3768, 0.531, 0.7549], ["O", 0.817, 0.9965, 0.7879], ["O", 0.0108, 0.0657, 0.476], ["O", 0.6861, 0.2672, 0.4694], ["O", 0.4024, 0.8426, 0.4409], ["O", 0.3319, 0.1138, 0.5494], ["O", 0.9256, 0.5157, 0.7401], ["O", 0.6491, 0.6529, 0.9815], ["Pr", 0.0291, 0.3503, 0.7653], ["O", 0.114, 0.1192, 0.9812], ["O", 0.751, 0.1437, 0.5454], ["Y", 0.9903, 0.3167, 0.8947], ["O", 0.7754, 0.4056, 0.5413], ["O", 0.2495, 0.4784, 0.5402], ["O", 0.4727, 0.3625, 0.7866], ["O", 0.9215, 0.2348, 0.9541], ["O", 0.5982, 0.6046, 0.8775], ["O", 0.0636, 0.5953, 0.6733], ["Y", 0.7268, 0.9336, 0.6334], ["Y", 0.3153, 0.2947, 0.9248], ["O", 0.1348, 0.8942, 0.7676], ["O", 0.8019, 0.3278, 0.8785], ["Y", 0.5516, 0.4487, 0.6718], ["O", 0.1941, 0.2067, 0.7686], ["O", 0.2128, 0.6778, 0.8852], ["O", 0.292, 0.6712, 0.7206], ["O", 0.8416, 0.7304, 0.8766], ["O", 0.507, 0.3057, 0.9538], ["O", 0.4887, 0.8002, 0.9554], ["O", 0.12, 0.8283, 0.6905], ["O", 0.07, 0.9027, 0.8679], ["Y", 0.2123, 0.1991, 0.6994], ["Pr", 0.8938, 0.8294, 0.8128], ["O", 0.2921, 0.6564, 0.4678], ["Y", 0.235, 0.5022, 0.672], ["Y", 0.0258, 0.6999, 0.8955], ["Pr", 0.7048, 0.7976, 0.9229], ["O", 0.9357, 0.5939, 0.603], ["O", 0.3623, 0.3883, 0.4325], ["Y", 0.0432, 0.7484, 0.6343], ["Y", 0.6687, 0.3258, 0.7668], ["Pr", 0.4653, 0.039, 0.8881], ["O", 0.9731, 0.7962, 0.9518], ["Pr", 0.3496, 0.6274, 0.5765], ["O", 0.2609, 0.4479, 0.956], ["O", 0.5319, 0.2883, 0.5507], ["O", 0.8402, 0.2711, 0.7864]]}, "definitions": "The barrier for holes is the channel's valence edge less the insulator's, and that for electrons is the insulator's conduction edge less the channel's. By our own rule, the glass's valence edge passes over one filled level for every 20 anions, which in oxides usually puts it 0.2 to 0.7 eV under the highest, and with nitrogen can put it further. Its conduction edge passes over up to as many empty levels that are spread over fewer than ten atoms.", "run_times": ["r²SCAN and HSE06 on the channel's crystal in our DFT code (8 atoms): 44 s on 16 vCPUs (Intel Xeon).", "melt, quench and vibrations of the glass with PET-MAD, 6 runs (95 atoms): 1,879 to 1,915 s each on 4 vCPUs (AMD EPYC).", "r²SCAN relaxation of the glass in our DFT code, 6 runs (95 atoms): 164 to 748 s each on 16 vCPUs (AMD EPYC, Intel Xeon).", "levels of the glass in our DFT code, once with HSE06 and twice with dielectric-dependent PBE0, 6 runs (95 atoms): 259 to 414 s each on 16 vCPUs (AMD EPYC).", "melt and quench of the insulator on the channel with PET-MAD, 10 runs (219 atoms): 438 to 1,446 s each on 16 vCPUs (AMD EPYC, Intel Xeon).", "r²SCAN relaxation of the stack in our DFT code, 10 runs (219 atoms): 310 to 546 s each on 16 vCPUs (AMD EPYC, Intel Xeon)."]}